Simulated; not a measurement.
{"series": "Ru(C2H4)Cl3* → RuCl3* + C2H4*, on the clean faces of conductors", "what_changes": "the face", "about": "These values are gathered from the members' own records, and the series may have further members that aren't given here. A pair of members is compared in the methods that have both. The methods disagree on it if two put it in opposite orders, each by more than any stated margin, and it's otherwise too close to tell if one is within that margin. Signs are counted likewise. A percentage is null where the mean size is within the margin. Agreement between methods doesn't show that they're right.", "quantities": [{"quantity": "the reaction's energy, in eV", "methods_and_checks": ["Plane-wave PAW DFT. rev-vdW-DF2 made the structures and vibrations, from starts that learned potentials proposed, and r²SCAN+rVV10, optB88-vdW and RPBE are single points on those structures. optB88-vdW is close kin to rev-vdW-DF2, so their agreement shows little, and RPBE has no dispersion, so it binds large fragments too weakly. A star marks what is adsorbed. Each fragment is alone in its cell on a clean face, where a film that grows is crowded and rough. Energies are electronic, with no zero-point energy unless they say so. Against 9 binding energies of H, O and small molecules on Ru, Rh and Ir, derived from measurements, the mean absolute error was 0.33 eV (29% of the mean size) in rev-vdW-DF2, 0.49 (43%) in r²SCAN+rVV10, 0.33 (29%) in optB88-vdW and 0.29 (25%) in RPBE. In rev-vdW-DF2, all of them were too strong. RPBE's error is mostly that of NH₃ and two alkanes, which it binds too weakly or not at all. In rev-vdW-DF2, 7 differences between them of over 0.2 eV (0.61 on average) were 25% off, and 100% had the right sign. So rev-vdW-DF2 missed our pass mark (0.2 eV and 25%, with differences under 50% off and 85% right in sign). Trends between faces are barely tested. No measured case had a halogen, a precursor or a large ligand, or was on Mo or a compound. In all 26 whole reactions that were checked against tabulated enthalpies (of metal halides, carbonyls and RuO₄), all four methods put the way from the gaseous precursor to the film too far uphill, by a mean 1.6 to 1.9 eV a molecule (47% to 57% of the mean size). Their spread doesn't show this error, and how it's shared among the steps is unknown."], "members": [{"member": "Ru(0001)", "rev-vdW-DF2": 0.3, "r²SCAN+rVV10": 0.4, "optB88-vdW": 0.32, "RPBE": 0.2}, {"member": "RuAl(100)", "note": "Ru(C2H4)Cl3* had the program's warning on its electronic state: density in vacuum. RuCl3* is 0.34 eV higher in rev-vdW-DF2 in the lowest pose found with no bond past the usual limit.", "rev-vdW-DF2": 0.91, "r²SCAN+rVV10": 1.26, "optB88-vdW": 0.78, "RPBE": 0.65}, {"member": "RuAl(110)", "rev-vdW-DF2": 0.14, "r²SCAN+rVV10": 0.15, "optB88-vdW": 0.22, "RPBE": 0.2}], "agreement": {"margin": 0.05, "all methods but RPBE": {"on_each_member's_sign": {"agree": 3, "disagree": 0}, "on_each_pair's_order": {"agree": 3, "disagree": 0}}, "all methods": {"on_each_member's_sign": {"agree": 3, "disagree": 0}, "on_each_pair's_order": {"agree": 2, "disagree": 0, "too_close_to_tell": 1}}, "r²SCAN+rVV10 against rev-vdW-DF2": {"on_each_member's_sign": {"agree": 3, "disagree": 0}, "on_each_pair's_order": {"agree": 3, "disagree": 0}, "mean_difference": 0.153, "mean_absolute_difference_as_percent_of_the_mean_size": 34.1, "mean_absolute_difference_in_changes_between_members_as_percent_of_their_mean_size": 44.2}, "optB88-vdW against rev-vdW-DF2": {"on_each_member's_sign": {"agree": 3, "disagree": 0}, "on_each_pair's_order": {"agree": 3, "disagree": 0}, "mean_difference": -0.01, "mean_absolute_difference_as_percent_of_the_mean_size": 17.0, "mean_absolute_difference_in_changes_between_members_as_percent_of_their_mean_size": 27.3}, "RPBE against rev-vdW-DF2": {"on_each_member's_sign": {"agree": 3, "disagree": 0}, "on_each_pair's_order": {"agree": 2, "disagree": 0, "too_close_to_tell": 1}, "mean_difference": -0.1, "mean_absolute_difference_as_percent_of_the_mean_size": 31.1, "mean_absolute_difference_in_changes_between_members_as_percent_of_their_mean_size": 41.6}}}, {"quantity": "the barrier, as the rise from the reactants to the highest of them, the top and the products, in eV", "methods_and_checks": ["Plane-wave PAW DFT. rev-vdW-DF2 made the structures and vibrations, from starts that learned potentials proposed, and r²SCAN+rVV10, optB88-vdW and RPBE are single points on those structures. optB88-vdW is close kin to rev-vdW-DF2, so their agreement shows little, and RPBE has no dispersion, so it binds large fragments too weakly. A star marks what is adsorbed. Each fragment is alone in its cell on a clean face, where a film that grows is crowded and rough. Energies are electronic, with no zero-point energy unless they say so. Against 15 barriers of small molecules on Ru, Rh, Ir and NiAl, derived from measurements (three are those of functionals that match molecular beams, one of them RPBE), the mean absolute error was 0.41 eV (46% of the mean size) in rev-vdW-DF2, 0.50 (55%) in r²SCAN+rVV10, 0.35 (39%) in optB88-vdW and 0.16 (18%) in RPBE. On average rev-vdW-DF2 put the 7 from the gas 0.56 eV (77%) too low, the 5 splittings on the surface 0.29 eV (31%) too low and the 3 recombinations 0.28 eV (22%) too high. In rev-vdW-DF2, 29 differences between them of over 0.2 eV (0.87 on average) were 58% off, and 86% had the right sign. So rev-vdW-DF2 missed our pass mark (0.2 eV and 25%, with differences under 50% off and 85% right in sign). RPBE met it. Trends between faces are barely tested. No measured case had a halogen, a precursor or a large ligand, or was on Mo or a silicide. In all 26 whole reactions that were checked against tabulated enthalpies (of metal halides, carbonyls and RuO₄), all four methods put the way from the gaseous precursor to the film too far uphill, by a mean 1.6 to 1.9 eV a molecule (47% to 57% of the mean size). Their spread doesn't show this error, and how it's shared among the steps is unknown."], "members": [{"member": "Ru(0001)", "note": "Further bonds part past its top.", "rev-vdW-DF2": 0.55, "r²SCAN+rVV10": 0.58, "optB88-vdW": 0.55, "RPBE": 0.58}, {"member": "RuAl(100)", "note": "Ru(C2H4)Cl3* had the program's warning on its electronic state: density in vacuum. RuCl3* is 0.34 eV higher in rev-vdW-DF2 in the lowest pose found with no bond past the usual limit.", "rev-vdW-DF2": 1.45, "r²SCAN+rVV10": 1.65, "optB88-vdW": 1.37, "RPBE": 1.34}, {"member": "RuAl(110)", "rev-vdW-DF2": 0.16, "r²SCAN+rVV10": 0.15, "optB88-vdW": 0.22, "RPBE": 0.2}], "agreement": {"margin": 0.05, "all methods but RPBE": {"on_each_member's_sign": {"agree": 3, "disagree": 0}, "on_each_pair's_order": {"agree": 3, "disagree": 0}}, "all methods": {"on_each_member's_sign": {"agree": 3, "disagree": 0}, "on_each_pair's_order": {"agree": 3, "disagree": 0}}, "r²SCAN+rVV10 against rev-vdW-DF2": {"on_each_member's_sign": {"agree": 3, "disagree": 0}, "on_each_pair's_order": {"agree": 3, "disagree": 0}, "mean_difference": 0.0733, "mean_absolute_difference_as_percent_of_the_mean_size": 11.1, "mean_absolute_difference_in_changes_between_members_as_percent_of_their_mean_size": 16.3}, "optB88-vdW against rev-vdW-DF2": {"on_each_member's_sign": {"agree": 3, "disagree": 0}, "on_each_pair's_order": {"agree": 3, "disagree": 0}, "mean_difference": -0.00667, "mean_absolute_difference_as_percent_of_the_mean_size": 6.5, "mean_absolute_difference_in_changes_between_members_as_percent_of_their_mean_size": 10.9}, "RPBE against rev-vdW-DF2": {"on_each_member's_sign": {"agree": 3, "disagree": 0}, "on_each_pair's_order": {"agree": 3, "disagree": 0}, "mean_difference": -0.0133, "mean_absolute_difference_as_percent_of_the_mean_size": 8.3, "mean_absolute_difference_in_changes_between_members_as_percent_of_their_mean_size": 11.6}}}]}